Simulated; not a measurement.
{"material": "amorphous Al₆₀Mg₃₃Si₇ oxide", "nominal_atomic_percent": {"Al": 25.32, "Mg": 13.92, "O": 57.81, "Si": 2.95}, "how_its_cells_were_made": "The learned potential PET-MAD-S 1.6 cooled 6 melts of about 101 atoms (starting temperature 3000 to 3600 K) at 65 to 79 K/ps, with its pressure corrected to DFT's, to 45% of their starting temperature, and then to 300 K in a few ps. VASP, in r²SCAN+rVV10 without spin, then relaxed each glass's atoms and volume at 0 K. Springs kept the hot anions from pairing. So fast a quench leaves more disorder than a real glass has, and the composition may really crystallise or unmix.", "cell": "Number 2 of 6. One cell's values scatter about the glass's.", "atoms_in_the_cell": {"Al": 26, "Mg": 14, "O": 59, "Si": 3}, "structure": {"method": "A learned potential's quench, last relaxed in r²SCAN+rVV10 by our DFT code.", "cubic_cell_side_angstrom": 10.507, "positions_angstrom": {"Al": [[9.8, 10.1, 2.48], [1.75, 9.47, 0.56], [4.75, 5.39, 1.52], [1.09, 2.85, 6.8], [5.76, 8.91, 5.32], [4.87, 6.64, 6.65], [9.6, 1.92, 8.1], [8.78, 4.23, 5.82], [6.15, 8.61, 8.06], [8.19, 3.19, 10.42], [6.83, 5.62, 9.16], [8.73, 8.17, 0.37], [6.82, 10.06, 2.28], [2.52, 4.07, 0.63], [1.2, 6.44, 1.31], [6.25, 7.09, 3.38], [5.2, 2.96, 10.01], [6.04, 7.58, 0.28], [2.62, 4.94, 5.27], [0.28, 6.37, 6.8], [0.03, 8.46, 9.05], [2.57, 2.17, 9.38], [9.5, 7.24, 3.3], [2.53, 5.09, 8.14], [3.13, 10.26, 4.63], [0.24, 0.18, 5.64]], "Mg": [[8.69, 7.78, 6.11], [4.35, 1.88, 2.32], [7.65, 4.64, 2.75], [5.58, 4.32, 4.74], [3.67, 8.57, 2.08], [7.88, 0.34, 10.15], [1.54, 8.04, 4.67], [10.06, 5.36, 9.72], [0.24, 1.82, 0.88], [10.32, 4.24, 2.51], [8.67, 1.73, 3.79], [3.35, 8.3, 8.51], [4.98, 10.45, 10.31], [7.69, 0.27, 7.0]], "O": [[5.29, 2.51, 4.01], [2.98, 3.97, 9.38], [1.07, 1.87, 5.35], [8.32, 0.55, 2.14], [4.4, 3.55, 1.07], [3.31, 8.69, 3.95], [5.77, 7.12, 5.08], [10.21, 7.9, 7.45], [6.51, 8.96, 3.63], [7.28, 1.08, 5.11], [3.5, 6.47, 7.88], [9.32, 8.47, 2.05], [6.67, 10.21, 8.7], [1.83, 8.03, 1.57], [5.04, 8.43, 9.58], [4.25, 5.27, 5.64], [9.7, 0.49, 7.02], [0.81, 4.73, 0.64], [1.58, 6.31, 5.58], [6.32, 6.69, 7.8], [7.18, 8.97, 6.46], [8.29, 4.57, 9.31], [0.51, 10.48, 1.3], [8.74, 3.79, 1.43], [7.93, 6.51, 3.24], [7.04, 4.09, 6.2], [0.42, 2.41, 2.8], [2.35, 3.98, 6.73], [5.83, 3.93, 8.57], [5.49, 0.48, 1.77], [9.27, 9.45, 9.76], [5.2, 7.32, 1.88], [5.65, 5.71, 0.02], [0.22, 6.12, 2.77], [9.39, 1.95, 9.88], [2.24, 3.81, 3.97], [9.25, 5.85, 6.13], [10.33, 7.18, 10.41], [1.17, 1.95, 8.29], [5.77, 5.17, 2.99], [0.83, 5.51, 8.24], [5.4, 2.15, 6.62], [4.7, 8.54, 6.89], [8.8, 3.71, 4.14], [7.62, 7.05, 10.05], [6.74, 2.25, 10.48], [4.84, 0.07, 5.14], [10.05, 8.1, 4.69], [9.96, 0.22, 4.11], [4.22, 1.6, 9.41], [2.05, 2.33, 0.53], [1.76, 9.84, 5.66], [1.66, 9.02, 9.32], [2.79, 1.19, 3.56], [7.77, 2.12, 7.81], [3.36, 9.98, 0.76], [7.08, 9.04, 0.83], [9.9, 3.29, 6.9], [2.97, 5.62, 1.42]], "Si": [[1.63, 2.31, 3.85], [5.72, 1.47, 5.16], [6.53, 3.07, 7.38]]}}, "density": {"method": "The volume that VASP's r²SCAN+rVV10 gave after the learned potential's quench.", "known_error": "It was 4% from the measured density (root mean square) in 45 oxide glasses and dense films.", "g_per_cm3": 2.96}, "thermal_conductivity": {"method": "Calculated by the harmonic theory of Allen and Feldman, in r²SCAN+rVV10 without spin, by our plane-wave PAW DFT code. That relaxed the cell's atoms again at its volume, to 0.003 eV/Å, and found its force constants by perturbation theory, at 500 eV and Γ. They were interpolated to 4×4×4 wavevectors, with the long-ranged forces of the Born charges. A mode's diffusivity sums its couplings to the others by the heat flux, and we gave that sum's delta function a Gaussian's standard deviation of 1.4 meV, which is four spacings of the lower half of the modes. The modes have Bose–Einstein statistics, and the structure is frozen at every temperature. Anharmonicity, the long free paths of sound waves, any electrons' heat and a film's interfaces are left out.", "known_error": "It usually reads low, and it failed its check on films. For about 55 bulk oxide glasses at room temperature, it gave a median 0.8 of the measured value, and 0.65 to 1.1 for eight in ten. About a quarter of those were measured as diffusivities, which we multiplied by our own heat capacities. For 19 oxide and nitride films the median was 0.8 too, but that range was 0.5 to 1.6, and it predicted the changes between one laboratory's films no better than assuming none. In–Zn and In–Ga–Zn oxides read 0.45 to 0.75, and no oxide of Hf or Zr could be checked. Other temperatures are nearly unchecked, and the cold values can be much lower still, as Si₃N₄'s was at 100 K.", "at_300_k_w_per_m_k": 1.37, "along_x_y_and_z_at_300_k_w_per_m_k": [1.43, 1.36, 1.31], "by_temperature_w_per_m_k": {"100 K": 0.564, "150 K": 0.871, "200 K": 1.1, "250 K": 1.26, "300 K": 1.37, "400 K": 1.52, "500 K": 1.6, "600 K": 1.65}}, "dielectric_response": {"method": "Perturbation theory in r²SCAN+rVV10 by our DFT code, on a shifted 2×2×2 mesh, with the ions' part from the harmonic modes at Γ. One soft mode can dominate that part in a cell.", "known_error": "These weren't themselves checked against measurements. In 356 oxide cells both constants were a median 2% above those of a method in VASP, whose static constant erred by about 25% against measured oxides. That one was 1.6 to 1.8 times too high for five of nine films with much La or Zr, and only 0.4 to 0.6 of the four highest measured constants, those of Nb₂O₅, SrTa₂O₆, LaLuO₃ and a bismuth borate.", "electronic_dielectric_constant": 2.73, "static_dielectric_constant": 7.89, "mean_born_charges_e": {"Al": 2.63, "Mg": 2.01, "O": -1.79, "Si": 3.05}}, "run_times": ["r²SCAN+rVV10 relaxation, perturbation theory with a field and Allen–Feldman sums in our DFT code (102 atoms): 397 s on 16 vCPUs (AMD EPYC)."]}